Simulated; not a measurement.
{"formula": "Rb4PbP2Se8", "space_group": "Ibam", "property": "effective masses", "method": {"name": "r²SCAN+rVV10 without spin–orbit coupling or phonons, as the bare bands' conductivity masses, averaged over each edge's carriers at 300 K", "program": "The DFT code and BoltzTraP2 26.3.1"}, "notes": ["A carrier's mass is the harmonic mean over directions.", "The distance to the next band is the least at one k-point, among the states within 0.1 eV of the edge.", "Spin–orbit coupling on its heavy atoms can change the masses markedly.", "Coordinates of k are in the reciprocal axes of the conventional cell.", "The remaining notes are on the crystal's structure and ground state.", "The gap in r²SCAN+rVV10 is typically 20 to 30% too narrow, by our tests.", "With spin–orbit coupling a gap in r²SCAN+rVV10 is usually too narrow, so it needn't be nearer the real one than the gap without."], "caution": "Some of these results are doubtful; see the notes after them.", "structure": {"cell": {"a": 9.321, "b": 18.923, "c": 10.439}, "sites": [["Rb", "8g", 0, 0.2364, 0.25], ["Rb", "8j", 0.1151, 0.4138, 0], ["Pb", "4a", 0, 0, 0.25], ["P", "8j", 0.2017, 0.1273, 0], ["Se", "8j", 0.0316, 0.8957, 0], ["Se", "8j", 0.245, 0.7403, 0], ["Se", "16k", 0.2078, 0.4236, 0.3275]], "relaxed_in": "r²SCAN+rVV10", "starting_structure": "a calculated one from the Materials Project"}, "values": {"electron_mass_mₑ": 1.0, "electron_masses_by_direction_mₑ": {"along c": 0.63, "along a": 0.85, "along b": 7.6}, "electron_density_of_states_mass_mₑ": 2.2, "effective_density_of_conduction_states_at_300_K_per_cm3": 8e+19, "conduction_bottom_at": "zone-boundary point k = (0.5, 0.5, 0)", "distance_to_the_next_conduction_band_eV": 0.01, "hole_mass_mₑ": 4.0, "hole_masses_by_direction_mₑ": {"along c": 2.1, "along a": 5.8, "along b": 9.8}, "hole_density_of_states_mass_mₑ": 4.5, "effective_density_of_valence_states_at_300_K_per_cm3": 2.4e+20, "valence_top_at": "near k = (0, 0.33, 0)", "distance_to_the_next_valence_band_eV": 0.01}, "ground_state": {"method": "r²SCAN+rVV10", "program": "dft", "energy_above_hull_meV_per_atom": 0, "magnetic_order": "none"}, "notes_on_the_results": {"notes": ["The remaining notes are on the crystal's structure and ground state.", "The ground state's band edges weren't searched for again with spin–orbit coupling, so its gap with that may be too wide."], "on_the_method": {"known_error": "We have no test on bands as narrow as its holes', whose masses depend strongly on the functional, and whose real carriers often hop as small polarons."}}, "run_times": {"this_property": ["r²SCAN+rVV10 single point with band energies, 7 runs (30 atoms, 16 k-points): from 13 s (bands at 5 k-points) to 2.6 min (bands at 320 k-points) on 16 vCPUs (AMD EPYC), summing to 9.6 min.", "BoltzTraP2, band interpolation and Boltzmann transport (30 atoms, 11 bands, 359 irreducible k-points): 9 s on 4 vCPUs (AMD EPYC).", "Together these used 2.6 vCPU-hours."]}}